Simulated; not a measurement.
{"formula": "HgFe(SCN)4", "space_group": "I-4", "property": "Bader charges", "method": {"name": "r²SCAN, with Bader's analysis of the density", "program": "our DFT code", "known_error": "In our tests on over 100 crystals, our DFT code's and VASP's mean charges of an element differed by 0.01 e in the median, and by about 0.3 e at most, in perchlorates, where our DFT code's match a calculation with all the electrons."}, "notes": ["A Bader charge is not an oxidation state: in a salt it's usually smaller, and in an alloy it also counts how the atoms share the space.", "Our own script averages the atoms' charges, and gives any maximum of the density on a bond between two like atoms of a non-metal or metalloid to those atoms.", "The values leave out spin–orbit coupling.", "The remaining notes are on the crystal's structure and ground state.", "r²SCAN can choose the wrong magnetic order, or give one to a crystal that really has none."], "caution": "The crystal's structure or ground state is in some doubt; see the notes after the results.", "structure": {"cell": {"a": 11.229, "c": 4.492}, "sites": [["Hg", "2a", 0, 0, 0], ["Fe", "2c", 0, 0.5, 0.25], ["C", "8g", 0.0747, 0.2751, 0.8852], ["N", "8g", 0.045, 0.3603, 0.015], ["S", "8g", 0.119, 0.1582, 0.6993]], "relaxed_in": "r²SCAN", "starting_structure": "a calculated one from the Materials Project"}, "values": {"mean_charges_e": {"Hg": 0.63, "Fe": 1.52, "C": 0.58, "N": -1.43, "S": 0.3}, "mean_basin_volumes_Å3": {"Hg": 23.9, "Fe": 11.9, "C": 11.6, "N": 20.4, "S": 29.3}}, "ground_state": {"method": "r²SCAN", "program": "our DFT code", "energy_above_hull_meV_per_atom": 298, "magnetic_order": "ferromagnetic", "kind_of_order_is_decided_in_this_method": false}, "notes_on_the_results": {"notes": ["The remaining notes are on the crystal's structure and ground state.", "The magnetic order is undecided, since the lowest states are too close to rank with confidence.", "The gap depends on the order: in r²SCAN and on the same k-points, another state, with opposed spins and no net moment, has a gap that is 0.06 eV wider.", "A distortion to a lower symmetry strains the crystal by up to 0.2% and shifts atoms by up to 0.06 Å, which is averaged out in the structure that is given.", "Without a U, the gap in r²SCAN of a compound with moments on an open d shell can be several times too narrow."]}, "run_times": {"this_property": ["Our DFT code, r²SCAN single point with Bader charges (28 atoms, 96 k-points, spin-polarised): 2.5 min on 16 vCPUs (AMD EPYC)."]}}